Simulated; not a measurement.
{"series": "The ions of RhIₙ, in the gas", "what_changes": "the number of I ligands, n", "about": "These values are gathered from the members' own records, and the series may have further members that aren't given here. A pair of members is compared in the methods that have both. The methods disagree on it if two put it in opposite orders, each by more than any stated margin, and it's otherwise too close to tell if one is within that margin. Signs are counted likewise. A percentage is null where the mean size is within the margin. Agreement between methods doesn't show that they're right.", "quantities": [{"quantity": "the vertical ionisation energy, in eV", "methods_and_checks": ["Single points in PySCF, in a triple-zeta basis with diffuse functions (quadruple zeta for CCSD(T)), on ωB97X-D3(BJ) structures, with a shared spin–orbit shift and, unless the value is vertical, zero-point energy. A member may never have been made. The check that follows covers only the members that are marked as within it. On 24 measured vertical ionisation energies of transition metals' compounds (d⁰ and d¹⁰ halides and oxides, metallocenes and two carbonyls), ωB97M-V is off by a mean of 0.22 eV (2.3%), which passes the limit of 5% that was set beforehand, as do its trends."], "members": [{"member": "RhI", "note": "The spin–orbit shift, which is only rough for a transition metal's ions, is 0.27 eV for this value.", "ωB97M-V": 8.27, "PBE0-D3(BJ)": 8.23, "r²SCAN-D4": 8.13, "B2GP-PLYP-D3(BJ)": 8.29, "CCSD(T)": 8.26}, {"member": "RhI2", "note": "The methods disagree on the spin of RhI2: the doublet is lower in B2GP-PLYP-D3(BJ), by up to 0.07 eV. The relaxed RhI2 is taken as the quartet in every method.", "ωB97M-V": 9.04, "PBE0-D3(BJ)": 8.84, "r²SCAN-D4": 8.6, "B2GP-PLYP-D3(BJ)": 8.88, "CCSD(T)": 8.99}, {"member": "RhI3", "note": "The methods disagree on the spin of RhI3: the triplet is lower in r²SCAN-D4, by up to 0.04 eV. The relaxed RhI3 is taken as the singlet in every method. In the reference determinant of B2GP-PLYP-D3(BJ), RhI3⁺ at the neutral's structure is a mixture of spins (⟨S²⟩ is 1.31, against 0.75 for a pure doublet), which makes B2GP-PLYP-D3(BJ) less sure. Its own record has more doubts.", "ωB97M-V": 8.81, "PBE0-D3(BJ)": 8.5, "r²SCAN-D4": 8.29, "B2GP-PLYP-D3(BJ)": 9.15, "CCSD(T)": 8.54}, {"member": "RhI4", "note": "ωB97M-V is 0.39 eV from CCSD(T) for this value, so the main value is unsure. In ωB97M-V, RhI4⁺ at the neutral's structure is a mixture of spins (⟨S²⟩ is 0.28, against 0.00 for a pure singlet), and no energy is corrected for that.", "ωB97M-V": 8.88, "PBE0-D3(BJ)": 8.53, "r²SCAN-D4": 8.29, "B2GP-PLYP-D3(BJ)": 8.04, "CCSD(T)": 8.49}], "agreement": {"margin": 0.05, "all methods": {"on_each_member's_sign": {"agree": 4, "disagree": 0}, "on_each_pair's_order": {"agree": 3, "disagree": 3}}, "PBE0-D3(BJ) against ωB97M-V": {"on_each_member's_sign": {"agree": 4, "disagree": 0}, "on_each_pair's_order": {"agree": 5, "disagree": 0, "too_close_to_tell": 1}, "mean_difference": -0.225, "mean_absolute_difference_as_percent_of_the_mean_size": 2.6, "mean_absolute_difference_in_changes_between_members_as_percent_of_their_mean_size": 43.7}, "r²SCAN-D4 against ωB97M-V": {"on_each_member's_sign": {"agree": 4, "disagree": 0}, "on_each_pair's_order": {"agree": 5, "disagree": 0, "too_close_to_tell": 1}, "mean_difference": -0.423, "mean_absolute_difference_as_percent_of_the_mean_size": 4.8, "mean_absolute_difference_in_changes_between_members_as_percent_of_their_mean_size": 60.1}, "B2GP-PLYP-D3(BJ) against ωB97M-V": {"on_each_member's_sign": {"agree": 4, "disagree": 0}, "on_each_pair's_order": {"agree": 3, "disagree": 3}, "mean_difference": -0.16, "mean_absolute_difference_as_percent_of_the_mean_size": 3.9, "mean_absolute_difference_in_changes_between_members_as_percent_of_their_mean_size": 156.3}, "CCSD(T) against ωB97M-V": {"on_each_member's_sign": {"agree": 4, "disagree": 0}, "on_each_pair's_order": {"agree": 5, "disagree": 0, "too_close_to_tell": 1}, "mean_difference": -0.18, "mean_absolute_difference_as_percent_of_the_mean_size": 2.1, "mean_absolute_difference_in_changes_between_members_as_percent_of_their_mean_size": 57.1}}}, {"quantity": "the adiabatic ionisation energy, in eV", "methods_and_checks": ["Single points in PySCF, in a triple-zeta basis with diffuse functions (quadruple zeta for CCSD(T)), on ωB97X-D3(BJ) structures, with a shared spin–orbit shift and, unless the value is vertical, zero-point energy. A member may never have been made. Each ion has the lowest form that any start reached. Other isomers weren't searched for, and may lie lower. The check that follows covers only the members that are marked as within it. On 23 measured adiabatic ionisation energies of transition metals' compounds (small oxides, carbonyls, Cp compounds and three monofluorides), ωB97M-V is off by a mean of 0.22 eV (2.9%), which passes the limit of 5% that was set beforehand, as do its trends."], "members": [{"member": "RhI", "note": "The spin–orbit shift, which is only rough for a transition metal's ions, is 0.27 eV for this value. The doublet of RhI⁺ lies too close to its quartet to be sure of its spin.", "ωB97M-V": 8.28, "PBE0-D3(BJ)": 8.22, "r²SCAN-D4": 8.12, "B2GP-PLYP-D3(BJ)": 8.29, "CCSD(T)": 8.26}, {"member": "RhI2", "note": "RhI2⁺ has 1 new I–I contact at a bonding distance (2.68 Å). So this value isn't comparable with an intact ion's. The methods disagree on the spin of RhI2: the doublet is lower in B2GP-PLYP-D3(BJ), by up to 0.07 eV. The relaxed RhI2 is taken as the quartet in every method. In r²SCAN-D4 the adiabatic ionisation energy is above the vertical one, by up to 0.38 eV in electronic energy, which a method's own lowest structures and states couldn't give. These are single points on ωB97X-D3(BJ)'s, so at least one of the two values is poor there.", "ωB97M-V": 8.59, "PBE0-D3(BJ)": 8.79, "r²SCAN-D4": 9.08, "B2GP-PLYP-D3(BJ)": 8.6, "CCSD(T)": 8.76}, {"member": "RhI3", "note": "RhI3⁺ has 2 new I–I contacts at a bonding distance (2.84 Å). So this value isn't comparable with an intact ion's. The methods disagree on the spin of RhI3: the triplet is lower in r²SCAN-D4, by up to 0.04 eV. The relaxed RhI3 is taken as the singlet in every method. In r²SCAN-D4 the adiabatic ionisation energy is above the vertical one, by up to 0.38 eV in electronic energy, which a method's own lowest structures and states couldn't give. These are single points on ωB97X-D3(BJ)'s, so at least one of the two values is poor there. Its own record has more doubts.", "ωB97M-V": 8.76, "PBE0-D3(BJ)": 8.62, "r²SCAN-D4": 8.85, "B2GP-PLYP-D3(BJ)": 9.07, "CCSD(T)": 8.8}, {"member": "RhI4", "note": "RhI4⁺ has 2 new I–I contacts at a bonding distance (2.64, 2.91 Å). So this value isn't comparable with an intact ion's. ωB97M-V is 0.45 eV from CCSD(T) for this value, so the main value is unsure. In r²SCAN-D4, B2GP-PLYP-D3(BJ) and CCSD(T) the adiabatic ionisation energy is above the vertical one, by up to 0.99 eV in electronic energy, which a method's own lowest structures and states couldn't give. These are single points on ωB97X-D3(BJ)'s, so at least one of the two values is poor there. Its own record has more doubts.", "ωB97M-V": 8.23, "PBE0-D3(BJ)": 8.52, "r²SCAN-D4": 9.04, "B2GP-PLYP-D3(BJ)": 9.03, "CCSD(T)": 8.68}], "agreement": {"margin": 0.05, "all methods": {"on_each_member's_sign": {"agree": 4, "disagree": 0}, "on_each_pair's_order": {"agree": 2, "disagree": 3, "too_close_to_tell": 1}}, "PBE0-D3(BJ) against ωB97M-V": {"on_each_member's_sign": {"agree": 4, "disagree": 0}, "on_each_pair's_order": {"agree": 4, "disagree": 1, "too_close_to_tell": 1}, "mean_difference": 0.0725, "mean_absolute_difference_as_percent_of_the_mean_size": 2.0, "mean_absolute_difference_in_changes_between_members_as_percent_of_their_mean_size": 81.6}, "r²SCAN-D4 against ωB97M-V": {"on_each_member's_sign": {"agree": 4, "disagree": 0}, "on_each_pair's_order": {"agree": 2, "disagree": 2, "too_close_to_tell": 2}, "mean_difference": 0.307, "mean_absolute_difference_as_percent_of_the_mean_size": 4.6, "mean_absolute_difference_in_changes_between_members_as_percent_of_their_mean_size": 174.2}, "B2GP-PLYP-D3(BJ) against ωB97M-V": {"on_each_member's_sign": {"agree": 4, "disagree": 0}, "on_each_pair's_order": {"agree": 3, "disagree": 1, "too_close_to_tell": 2}, "mean_difference": 0.282, "mean_absolute_difference_as_percent_of_the_mean_size": 3.3, "mean_absolute_difference_in_changes_between_members_as_percent_of_their_mean_size": 140.5}, "CCSD(T) against ωB97M-V": {"on_each_member's_sign": {"agree": 4, "disagree": 0}, "on_each_pair's_order": {"agree": 4, "disagree": 0, "too_close_to_tell": 2}, "mean_difference": 0.16, "mean_absolute_difference_as_percent_of_the_mean_size": 2.0, "mean_absolute_difference_in_changes_between_members_as_percent_of_their_mean_size": 81.1}}}, {"quantity": "the adiabatic electron affinity, in eV", "methods_and_checks": ["Single points in PySCF, in a triple-zeta basis with diffuse functions (quadruple zeta for CCSD(T)), on ωB97X-D3(BJ) structures, with a shared spin–orbit shift and, unless the value is vertical, zero-point energy. A member may never have been made. Each ion has the lowest form that any start reached. Other isomers weren't searched for, and may lie lower. The check that follows covers only the members that are marked as within it. On 36 measured adiabatic electron affinities of transition metals' compounds (mostly oxides and carbonyls, with only two halides), ωB97M-V is off by a mean of 0.20 eV (9.8%), which passes the limit of 12% that was set beforehand, as do its trends."], "members": [{"member": "RhI", "note": "In the reference determinant of CCSD(T), RhI⁻ is a mixture of spins (⟨S²⟩ is 1.34, against 0.75 for a pure doublet), which makes CCSD(T) less sure.", "ωB97M-V": 1.67, "PBE0-D3(BJ)": 1.57, "r²SCAN-D4": 1.67, "B2GP-PLYP-D3(BJ)": 1.68, "CCSD(T)": 1.67}, {"member": "RhI2", "note": "The methods disagree on the spin of RhI2: the doublet is lower in B2GP-PLYP-D3(BJ), by up to 0.07 eV. The relaxed RhI2 is taken as the quartet in every method.", "ωB97M-V": 3.72, "PBE0-D3(BJ)": 3.4, "r²SCAN-D4": 3.31, "B2GP-PLYP-D3(BJ)": 3.69, "CCSD(T)": 3.57}, {"member": "RhI3", "note": "The methods disagree on the spin of RhI3: the triplet is lower in r²SCAN-D4, by up to 0.04 eV. The relaxed RhI3 is taken as the singlet in every method. The methods disagree on the spin of RhI3⁻: the doublet is lower in B2GP-PLYP-D3(BJ), by up to 0.02 eV. The relaxed RhI3⁻ is taken as the quartet in every method.", "ωB97M-V": 3.93, "PBE0-D3(BJ)": 3.82, "r²SCAN-D4": 3.73, "B2GP-PLYP-D3(BJ)": 3.2, "CCSD(T)": 3.65}, {"member": "RhI4", "note": "The methods disagree on the spin of RhI4⁻: the triplet is lower in PBE0-D3(BJ) and r²SCAN-D4, by up to 0.20 eV. The relaxed RhI4⁻ is taken as the singlet in every method.", "ωB97M-V": 4.29, "PBE0-D3(BJ)": 3.87, "r²SCAN-D4": 3.61, "B2GP-PLYP-D3(BJ)": 3.88, "CCSD(T)": 4.02}], "agreement": {"margin": 0.05, "all methods": {"on_each_member's_sign": {"agree": 4, "disagree": 0}, "on_each_pair's_order": {"agree": 4, "disagree": 2}}, "PBE0-D3(BJ) against ωB97M-V": {"on_each_member's_sign": {"agree": 4, "disagree": 0}, "on_each_pair's_order": {"agree": 5, "disagree": 0, "too_close_to_tell": 1}, "mean_difference": -0.238, "mean_absolute_difference_as_percent_of_the_mean_size": 7.0, "mean_absolute_difference_in_changes_between_members_as_percent_of_their_mean_size": 14.5}, "r²SCAN-D4 against ωB97M-V": {"on_each_member's_sign": {"agree": 4, "disagree": 0}, "on_each_pair's_order": {"agree": 5, "disagree": 1}, "mean_difference": -0.323, "mean_absolute_difference_as_percent_of_the_mean_size": 9.5, "mean_absolute_difference_in_changes_between_members_as_percent_of_their_mean_size": 27.9}, "B2GP-PLYP-D3(BJ) against ωB97M-V": {"on_each_member's_sign": {"agree": 4, "disagree": 0}, "on_each_pair's_order": {"agree": 5, "disagree": 1}, "mean_difference": -0.29, "mean_absolute_difference_as_percent_of_the_mean_size": 8.7, "mean_absolute_difference_in_changes_between_members_as_percent_of_their_mean_size": 32.2}, "CCSD(T) against ωB97M-V": {"on_each_member's_sign": {"agree": 4, "disagree": 0}, "on_each_pair's_order": {"agree": 6, "disagree": 0}, "mean_difference": -0.175, "mean_absolute_difference_as_percent_of_the_mean_size": 5.1, "mean_absolute_difference_in_changes_between_members_as_percent_of_their_mean_size": 11.9}}}, {"quantity": "the peak of the total cross section for ionisation by electrons, in Å²", "methods_and_checks": ["The binary-encounter-Bethe (BEB) model, on PySCF's Hartree–Fock orbitals with its threshold moved to DFT's ionisation energy, or on G₀W₀'s levels from ωB97X-D3(BJ). Both have core potentials beyond Ne. On 1 measured peak cross section of a transition metal's compound, BEB on Hartree–Fock's levels is off by 0.30 Å² (2.0%), but that is too few to judge."], "members": [{"member": "RhI", "BEB on Hartree–Fock's levels": 11.7, "BEB on G₀W₀'s levels": 12.7}, {"member": "RhI2", "note": "The methods disagree on the spin of RhI2: the doublet is lower in B2GP-PLYP-D3(BJ), by up to 0.07 eV. The relaxed RhI2 is taken as the quartet in every method.", "BEB on Hartree–Fock's levels": 15.4, "BEB on G₀W₀'s levels": 16.9}, {"member": "RhI3", "note": "The methods disagree on the spin of RhI3: the triplet is lower in r²SCAN-D4, by up to 0.04 eV. The relaxed RhI3 is taken as the singlet in every method.", "BEB on Hartree–Fock's levels": 20.4, "BEB on G₀W₀'s levels": 22.8}, {"member": "RhI4", "BEB on Hartree–Fock's levels": 23.9, "BEB on G₀W₀'s levels": 28.2}], "agreement": {"BEB on G₀W₀'s levels against BEB on Hartree–Fock's levels": {"on_each_member's_sign": {"agree": 4, "disagree": 0}, "on_each_pair's_order": {"agree": 6, "disagree": 0}, "mean_difference": 2.3, "mean_absolute_difference_as_percent_of_the_mean_size": 12.9, "mean_absolute_difference_in_changes_between_members_as_percent_of_their_mean_size": 26.0}}}, {"quantity": "the mean static electronic polarisability, in Å³", "methods_and_checks": ["ωB97M-V without its VV10 term, in PySCF, with all electrons in x2c-TZVPPall and diffuse functions. The polarisability is the electronic part alone, from the dipole in small static fields. The check that follows covers only the members that are marked as within it. On 16 measured polarisabilities (of hydrides, halides, three metallocenes and OsO4), ωB97M-V is off by a mean of 0.31 Å³ (3.6%), which passes the limit of 6% that was set beforehand, as do its trends."], "members": [{"member": "RhI", "note": "It has no value, since the dipole didn't change linearly with the field."}, {"member": "RhI2", "note": "The methods disagree on the spin of RhI2: the doublet is lower in B2GP-PLYP-D3(BJ), by up to 0.07 eV. The relaxed RhI2 is taken as the quartet in every method.", "ωB97M-V": 18.9}, {"member": "RhI3", "note": "The methods disagree on the spin of RhI3: the triplet is lower in r²SCAN-D4, by up to 0.04 eV. The relaxed RhI3 is taken as the singlet in every method.", "ωB97M-V": 21.6}, {"member": "RhI4", "ωB97M-V": 30.0}]}]}